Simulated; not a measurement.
{"series": "Permittivity and gap: a (110) superlattice of perovskite SrTiO₃ and SrHfO₃, stress-free", "what_changes": "the number of planes of each", "about": "These values are gathered from the members' own records, and the series may have further members that aren't given here. A pair of members is compared in the methods that have both. The methods disagree on it if two put it in opposite orders, each by more than any stated margin, and it's otherwise too close to tell if one is within that margin. Signs are counted likewise. A percentage is null where the mean size is within the margin. Agreement between methods doesn't show that they're right.", "quantities": [{"quantity": "1000 over the mean static permittivity", "methods_and_checks": [{"for": ["SrTiO₃ alone"], "about": "DFT in VASP at 0 K, in small ordered cells, from structures that the learned potential PET-MAD proposed. Each functional has its own relaxations. A ferroelectric cell's permittivity is that of one frozen domain. So a dopant or strain that makes it more polar can lower it here, and yet raise it at room temperature, by bringing the Curie point nearer. No such permittivity has a check against measurements. Of the checks against measurements that bear on such cells, r²SCAN+rVV10 passed 2 and missed 2, as the members' records say. Undoped SrTiO₃ is slightly ferroelectric here in r²SCAN+rVV10 and PBEsol, but not in the LDA, so a change that undoes this can raise its permittivity. The real crystal isn't polar even when cold, because of its ions' quantum motion, which is left out here."}, {"for": ["3 and 1", "1 and 1", "2 and 2"], "about": "DFT in VASP at 0 K, in small ordered cells, from structures that the learned potential PET-MAD proposed. Each functional has its own relaxations. A ferroelectric cell's permittivity is that of one frozen domain. So a dopant or strain that makes it more polar can lower it here, and yet raise it at room temperature, by bringing the Curie point nearer. No such permittivity has a check against measurements. Of the checks against measurements that bear on such cells, r²SCAN+rVV10 passed 2 and missed 2, as the members' records say. None was of a superlattice. Undoped SrTiO₃ is slightly ferroelectric here in r²SCAN+rVV10 and PBEsol, but not in the LDA, so a change that undoes this can raise its permittivity. The real crystal isn't polar even when cold, because of its ions' quantum motion, which is left out here."}, {"for": ["1 and 3"], "about": "DFT in VASP at 0 K, in small ordered cells, from structures that the learned potential PET-MAD proposed. Each functional has its own relaxations. A ferroelectric cell's permittivity is that of one frozen domain. So a dopant or strain that makes it more polar can lower it here, and yet raise it at room temperature, by bringing the Curie point nearer. No such permittivity has a check against measurements. Of the checks against measurements that bear on such cells, r²SCAN+rVV10 passed 2 and missed none, as the members' records say. None was of a superlattice. Undoped SrTiO₃ is slightly ferroelectric here in r²SCAN+rVV10 and PBEsol, but not in the LDA, so a change that undoes this can raise its permittivity. The real crystal isn't polar even when cold, because of its ions' quantum motion, which is left out here."}], "members": [{"member": "SrTiO₃ alone", "note": "By formal charges, its ions' shifts give a polarisation in µC/cm² of 8.6 in r²SCAN+rVV10, 13.5 in PBEsol and 0 in the LDA. Its own record lists a doubt.", "r²SCAN+rVV10": 1.5, "PBEsol": 3.1, "LDA": 1.5}, {"member": "3 and 1", "note": "By formal charges, its ions' shifts give a polarisation in µC/cm² of 14.6 in r²SCAN+rVV10, 15.9 in PBEsol and 11.9 in the LDA. Its own record lists a doubt.", "r²SCAN+rVV10": 12.8, "PBEsol": 11.1, "LDA": 12.6}, {"member": "1 and 1", "note": "By formal charges, its ions' shifts give a polarisation in µC/cm² of 14.5 in r²SCAN+rVV10, 15.3 in PBEsol and 14.1 in the LDA. Its own record lists a doubt.", "r²SCAN+rVV10": 26.1, "PBEsol": 24.1, "LDA": 25.9}, {"member": "2 and 2", "note": "By formal charges, its ions' shifts give a polarisation in µC/cm² of 11.8 in r²SCAN+rVV10, 12.5 in PBEsol and 10.8 in the LDA. Its own record lists a doubt.", "r²SCAN+rVV10": 21.3, "PBEsol": 19.1, "LDA": 20.6}, {"member": "1 and 3", "note": "By formal charges, its ions' shifts give a polarisation in µC/cm² of 7 in r²SCAN+rVV10, 7.4 in PBEsol and 6.9 in the LDA. Its own record lists a doubt.", "r²SCAN+rVV10": 31.0, "PBEsol": 28.5, "LDA": 30.6}], "agreement": {"margin": 0.4, "all methods": {"on_each_member's_sign": {"agree": 5, "disagree": 0}, "on_each_pair's_order": {"agree": 10, "disagree": 0}}, "PBEsol against r²SCAN+rVV10": {"on_each_member's_sign": {"agree": 5, "disagree": 0}, "on_each_pair's_order": {"agree": 10, "disagree": 0}, "mean_difference": -1.36, "mean_absolute_difference_as_percent_of_the_mean_size": 10.8, "mean_absolute_difference_in_changes_between_members_as_percent_of_their_mean_size": 12.0}, "LDA against r²SCAN+rVV10": {"on_each_member's_sign": {"agree": 5, "disagree": 0}, "on_each_pair's_order": {"agree": 10, "disagree": 0}, "mean_difference": -0.3, "mean_absolute_difference_as_percent_of_the_mean_size": 1.6, "mean_absolute_difference_in_changes_between_members_as_percent_of_their_mean_size": 2.2}}}, {"quantity": "the gap, in eV", "methods_and_checks": [{"for": ["SrTiO₃ alone"], "about": "DFT in VASP at 0 K, in small ordered cells, from structures that the learned potential PET-MAD proposed. Each functional has its own relaxations, but for the hybrids and any G₀W₀, which are on the r²SCAN+rVV10 structures. Of the checks against measurements that bear on such cells, HSE06 passed 1 and missed none, as the members' records say."}, {"for": ["3 and 1", "1 and 1", "2 and 2", "1 and 3"], "about": "DFT in VASP at 0 K, in small ordered cells, from structures that the learned potential PET-MAD proposed. Each functional has its own relaxations, but for the hybrids and any G₀W₀, which are on the r²SCAN+rVV10 structures. Of the checks against measurements that bear on such cells, HSE06 passed 1 and missed none, as the members' records say. None was of a superlattice."}], "members": [{"member": "SrTiO₃ alone", "note": "Its own record lists a doubt.", "r²SCAN+rVV10": 2.38, "PBEsol": 2.12, "LDA": 1.98, "HSE06": 3.49, "dielectric-dependent hybrid": 3.42}, {"member": "3 and 1", "note": "Its own record lists a doubt.", "r²SCAN+rVV10": 2.72, "PBEsol": 2.33, "LDA": 2.35, "HSE06": 3.86, "dielectric-dependent hybrid": 3.97}, {"member": "1 and 1", "note": "Its own record lists a doubt.", "r²SCAN+rVV10": 3.28, "PBEsol": 2.87, "LDA": 2.91, "HSE06": 4.46, "dielectric-dependent hybrid": 4.75}, {"member": "2 and 2", "note": "Its own record lists a doubt.", "r²SCAN+rVV10": 3.1, "PBEsol": 2.71, "LDA": 2.74, "HSE06": 4.27, "dielectric-dependent hybrid": 4.54}, {"member": "1 and 3", "note": "Its own record lists a doubt.", "r²SCAN+rVV10": 3.68, "PBEsol": 3.25, "LDA": 3.26, "HSE06": 4.89, "dielectric-dependent hybrid": 5.29}], "agreement": {"margin": 0.02, "all methods": {"on_each_member's_sign": {"agree": 5, "disagree": 0}, "on_each_pair's_order": {"agree": 10, "disagree": 0}}, "PBEsol against r²SCAN+rVV10": {"on_each_member's_sign": {"agree": 5, "disagree": 0}, "on_each_pair's_order": {"agree": 10, "disagree": 0}, "mean_difference": -0.376, "mean_absolute_difference_as_percent_of_the_mean_size": 12.4, "mean_absolute_difference_in_changes_between_members_as_percent_of_their_mean_size": 11.4}, "LDA against r²SCAN+rVV10": {"on_each_member's_sign": {"agree": 5, "disagree": 0}, "on_each_pair's_order": {"agree": 10, "disagree": 0}, "mean_difference": -0.384, "mean_absolute_difference_as_percent_of_the_mean_size": 12.7, "mean_absolute_difference_in_changes_between_members_as_percent_of_their_mean_size": 4.7}, "HSE06 against r²SCAN+rVV10": {"on_each_member's_sign": {"agree": 5, "disagree": 0}, "on_each_pair's_order": {"agree": 10, "disagree": 0}, "mean_difference": 1.16, "mean_absolute_difference_as_percent_of_the_mean_size": 38.3, "mean_absolute_difference_in_changes_between_members_as_percent_of_their_mean_size": 7.6}, "dielectric-dependent hybrid against r²SCAN+rVV10": {"on_each_member's_sign": {"agree": 5, "disagree": 0}, "on_each_pair's_order": {"agree": 10, "disagree": 0}, "mean_difference": 1.36, "mean_absolute_difference_as_percent_of_the_mean_size": 44.9, "mean_absolute_difference_in_changes_between_members_as_percent_of_their_mean_size": 43.0}}}, {"quantity": "1000 over the static permittivity normal to the layers", "methods_and_checks": [{"for": ["3 and 1", "1 and 1", "2 and 2"], "about": "DFT in VASP at 0 K, in small ordered cells, from structures that the learned potential PET-MAD proposed. Each functional has its own relaxations. A ferroelectric cell's permittivity is that of one frozen domain. So a dopant or strain that makes it more polar can lower it here, and yet raise it at room temperature, by bringing the Curie point nearer. No such permittivity has a check against measurements. Of the checks against measurements that bear on such cells, r²SCAN+rVV10 passed 2 and missed 2, as the members' records say. None was of a superlattice. Undoped SrTiO₃ is slightly ferroelectric here in r²SCAN+rVV10 and PBEsol, but not in the LDA, so a change that undoes this can raise its permittivity. The real crystal isn't polar even when cold, because of its ions' quantum motion, which is left out here."}, {"for": ["1 and 3"], "about": "DFT in VASP at 0 K, in small ordered cells, from structures that the learned potential PET-MAD proposed. Each functional has its own relaxations. A ferroelectric cell's permittivity is that of one frozen domain. So a dopant or strain that makes it more polar can lower it here, and yet raise it at room temperature, by bringing the Curie point nearer. No such permittivity has a check against measurements. Of the checks against measurements that bear on such cells, r²SCAN+rVV10 passed 2 and missed none, as the members' records say. None was of a superlattice. Undoped SrTiO₃ is slightly ferroelectric here in r²SCAN+rVV10 and PBEsol, but not in the LDA, so a change that undoes this can raise its permittivity. The real crystal isn't polar even when cold, because of its ions' quantum motion, which is left out here."}], "members": [{"member": "3 and 1", "note": "By formal charges, its ions' shifts give a polarisation in µC/cm² of 14.6 in r²SCAN+rVV10, 15.9 in PBEsol and 11.9 in the LDA. Its own record lists a doubt.", "r²SCAN+rVV10": 12.8, "PBEsol": 11.4, "LDA": 13.2}, {"member": "1 and 1", "note": "By formal charges, its ions' shifts give a polarisation in µC/cm² of 14.5 in r²SCAN+rVV10, 15.3 in PBEsol and 14.1 in the LDA. Its own record lists a doubt.", "r²SCAN+rVV10": 19.7, "PBEsol": 17.9, "LDA": 19.7}, {"member": "2 and 2", "note": "By formal charges, its ions' shifts give a polarisation in µC/cm² of 11.8 in r²SCAN+rVV10, 12.5 in PBEsol and 10.8 in the LDA. Its own record lists a doubt.", "r²SCAN+rVV10": 17.2, "PBEsol": 15.0, "LDA": 16.4}, {"member": "1 and 3", "note": "By formal charges, its ions' shifts give a polarisation in µC/cm² of 7 in r²SCAN+rVV10, 7.4 in PBEsol and 6.9 in the LDA. Its own record lists a doubt.", "r²SCAN+rVV10": 26.8, "PBEsol": 24.6, "LDA": 27.0}], "agreement": {"margin": 0.4, "all methods": {"on_each_member's_sign": {"agree": 4, "disagree": 0}, "on_each_pair's_order": {"agree": 6, "disagree": 0}}, "PBEsol against r²SCAN+rVV10": {"on_each_member's_sign": {"agree": 4, "disagree": 0}, "on_each_pair's_order": {"agree": 6, "disagree": 0}, "mean_difference": -1.9, "mean_absolute_difference_as_percent_of_the_mean_size": 9.9, "mean_absolute_difference_in_changes_between_members_as_percent_of_their_mean_size": 6.3}, "LDA against r²SCAN+rVV10": {"on_each_member's_sign": {"agree": 4, "disagree": 0}, "on_each_pair's_order": {"agree": 6, "disagree": 0}, "mean_difference": -0.05, "mean_absolute_difference_as_percent_of_the_mean_size": 1.8, "mean_absolute_difference_in_changes_between_members_as_percent_of_their_mean_size": 8.5}}}, {"quantity": "the permittivity between fields of ±1 MV/cm normal to the layers", "methods_and_checks": [{"for": ["3 and 1", "1 and 1", "2 and 2"], "about": "DFT in VASP at 0 K, in small ordered cells, from structures that the learned potential PET-MAD proposed. Each functional has its own relaxations. Of the checks against measurements that bear on such cells, r²SCAN+rVV10 passed none and missed 1, as the members' records say. None was of a superlattice."}, {"for": ["1 and 3"], "about": "DFT in VASP at 0 K, in small ordered cells, from structures that the learned potential PET-MAD proposed. Each functional has its own relaxations. For such cells it has no check against measurements."}], "members": [{"member": "3 and 1", "note": "Its own record lists a doubt.", "r²SCAN+rVV10": 78.0, "PBEsol": 87.4, "LDA": 75.3}, {"member": "1 and 1", "note": "Its own record lists a doubt.", "r²SCAN+rVV10": 50.6, "PBEsol": 56.0, "LDA": 50.6}, {"member": "2 and 2", "note": "Its own record lists a doubt.", "r²SCAN+rVV10": 57.8, "PBEsol": 66.4, "LDA": 61.0}, {"member": "1 and 3", "note": "Its own record lists a doubt.", "r²SCAN+rVV10": 37.2, "PBEsol": 40.6, "LDA": 37.1}], "agreement": {"margin": 2.3, "all methods": {"on_each_member's_sign": {"agree": 4, "disagree": 0}, "on_each_pair's_order": {"agree": 6, "disagree": 0}}, "PBEsol against r²SCAN+rVV10": {"on_each_member's_sign": {"agree": 4, "disagree": 0}, "on_each_pair's_order": {"agree": 6, "disagree": 0}, "mean_difference": 6.7, "mean_absolute_difference_as_percent_of_the_mean_size": 12.0, "mean_absolute_difference_in_changes_between_members_as_percent_of_their_mean_size": 16.4}, "LDA against r²SCAN+rVV10": {"on_each_member's_sign": {"agree": 4, "disagree": 0}, "on_each_pair's_order": {"agree": 6, "disagree": 0}, "mean_difference": 0.1, "mean_absolute_difference_as_percent_of_the_mean_size": 2.7, "mean_absolute_difference_in_changes_between_members_as_percent_of_their_mean_size": 13.7}}}]}